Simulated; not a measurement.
{"formula": "GaGeSb", "space_group": "R-3m", "property": "optical response and colour of a metal", "method": {"name": "r²SCAN+rVV10", "program": "dft", "known_error": "In our tests on 21 metals, its reflectance near 633 nm missed the measured one by 4 percentage points in the median, but by 19 to 28 in copper, TiN and AuAl₂, and in an earlier test by 38 in VN."}, "notes": ["The spectrum is that of independent particles, without local fields or spin–orbit coupling. The free electrons' damping isn't calculated, but taken as 0.1 eV. The transitions between bands are smeared by 0.1 eV, and their lifetimes, which would smooth peaks and dips, are left out.", "A reflectance is a flat surface's at normal incidence, and the colour is that of its mirror reflection in daylight. They and ε are means over polarisations. The film is free-standing and has that mean ε, and the sunlight is AM1.5G. The sphere is far smaller than the wavelength, and a value for a range is a mean over photon energy."], "caution": "Some of these results are doubtful; see the notes after them.", "structure": {"cell": {"a": 4.202, "c": 31.286}, "sites": [["Ga", "6c", 0, 0, 0.039], ["Ge", "6c", 0, 0, 0.1785], ["Sb", "6c", 0, 0, 0.2632]], "relaxed_in": "r²SCAN+rVV10", "starting_structure": "a calculated one from the Alexandria database"}, "values": {"unscreened_plasma_energy_of_free_electrons_eV": null, "polarisation_of_plasmon_and_onset": "none, as they are those of the mean ε", "lowest_plasmon_eV": null, "interband_onset_eV": null, "reflectance_percent": {"450 nm": 50, "550 nm": 46, "633 nm": 43, "650 nm": 43}, "permittivity_at_633_nm": {"ε1": 20, "ε2": 9.6}, "interband_ε2": {"0.5 eV": 1.1, "0.75 eV": 3.3, "1 eV": 2.3, "1.25 eV": 2.3, "1.5 eV": 3.9, "2 eV": 9.7, "3 eV": 21, "5 eV": 11}, "colour_CIELAB": {"L*": 73, "a*": -1, "b*": -4, "C*": 4}, "sunlight_absorbed_by_an_opaque_piece_percent": 58, "daylight_through_a_10_nm_film_percent": 25, "width_of_hyperbolic_range_eV": 0.0, "absorption_of_a_small_sphere_in_water_um2_per_um3": {"400 to 700 nm": 5.5, "700 to 1350 nm": 1.1}, "mean_interband_ε2_from_800_to_2500_nm": 2.6}, "ground_state": {"method": "r²SCAN+rVV10", "program": "dft", "energy_above_hull_meV_per_atom": 94, "magnetic_order": "none"}, "notes_on_the_results": {"notes": ["In this method it is a semimetal, whose few free carriers depend on how the Fermi level is smeared. Their plasma energy comes out about 1.2 eV (1.4 across c and 0.6 along c), which is too rough to count as a value, and the plasmon gets none either.", "Up to 8 eV, the mean ε₂ of the transitions between bands has local peaks of 3.3 at 0.8 eV and 23 at 3.2 eV. It is already over 1 at 0.3 eV, the lowest energy that is looked at, so no onset is given.", "At 633 nm, depending on the polarisation, it reflects 41% across c and 48% along c, a contrast of 7 points.", "The absorption of a small sphere of it in water has no strong, clear peak between 0.5 and 5 eV, but rises to 47 μm² per μm³ by 5 eV. The sphere's plasmon needs ε₁ near −3.5 and a small ε₂.", "From 3.62 eV to 4.01 eV, ε₁ is negative for one polarisation and positive for another, and that is the widest of several such stretches. But to count as hyperbolic it has to be larger in size than ε₂ in both, and no such range is 0.05 eV wide. Within that stretch it comes nearest at 3.79 eV, where ε is 4.7 + 20i across c and −4.6 + 20i along c."]}, "run_times": {"this_property": ["r²SCAN+rVV10 single point with independent-particle optics (6 atoms, 432 k-points, 88 bands, k·p interpolation between the k-points): 56 s on 4 vCPUs (AMD EPYC)."]}}